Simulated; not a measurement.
{"property": "XPS core-level shifts at a defect", "host": "zinc-blende BAs", "formula": "BAs", "space_group": "F-43m", "defect": "an interstitial H next to an interstitial H", "symbol": "H_i–H_i(0)", "charge": 0, "series": ["Core-level shifts of the host's atoms around an interstitial guest next to an interstitial H in zinc-blende BAs"], "method": "Every value is calculated by DFT, and not measured, in the plane-wave PAW program VASP 6.6.1. The cell has 216 sites, on a lattice from r²SCAN in our DFT code, with one mean-value k-point, a cutoff of 320 eV and the PAW files As_GW, B_GW and H. The start is the lowest state of this charge in an earlier search of many sites, shapes and spins, in r²SCAN and HSE06. Its relaxation is in the meta-GGA r²SCAN, as a closed shell. That state's bonds, charges and core levels are used to choose at most three atoms, within 5.5 Å of the defect. On that structure, r²SCAN, the screened hybrid HSE06 and the GGA PBEsol give each one's binding energy as the difference of two total energies (ΔSCF), without and with a whole core hole. Its electron leaves the cell, the valence electrons relax, and the atoms and the other core electrons are held. The hole has no spin, and there is no spin–orbit coupling. Such an energy holds a constant of the PAW file, so only its shift is given, from a reference in the same supercell. Our own code aligns each cell with the perfect one by its far atoms' core levels, and takes out the potential of a charged defect's images, as Kumagai and Oba's point charges (Phys. Rev. B 89, 195205) in the crystal's calculated static permittivity. The warm-ups start from neutral atoms' density, which in a charged cell draws a harmless warning from VASP's mixer (BRMIX).", "definitions": "A positive shift is to a higher binding energy. It's that between two peaks of one sample, with one Fermi level, in the limit of few defects. A defect that moves the Fermi level also moves all the peaks together, which isn't counted. A charged defect's own potential is counted, with no screening by free carriers or by a nearby defect of the other sign. The initial-state part is from the Kohn–Sham core level in the ground state, and the screening part is the rest, which is negative where the electrons screen the hole better than at the reference. The final state is the one that an SCF with a closed shell reached, and there are no satellites, widths or intensities. Few atoms lie beside a dilute defect, so a shift doesn't show that its peak could be seen. A small v is a vacancy.", "lab_check": "This method missed its lab check, whose mark was a mean miss of 25%. On 36 shifts of a host's atom with one or two known bonds changed, r²SCAN's mean miss was 0.63 eV, or 56% of the measured shifts' mean size (59% in HSE06 and 52% in PBEsol). Of the 34 that were measured at 0.3 eV or more, it gave 33 the right sign and 1 almost no shift, but it gave the smaller shift of Si–H in silicon the wrong sign. All are lines of O, C, Si, Ge or As, so no metal's line was checked, and none was measured at a lone defect in a bulk crystal. They are of the same bond at a surface, at an interface or in a film, where its strain, screening and charge differ. Our shift was too large in 13 of the 14 where our defect was charged (mostly O–H), and too small in 15 of the 22 where it was neutral. On 6 shifts between two forms of a guest, mostly in heavily doped or implanted samples, r²SCAN's mean miss was 2.55 eV (89%), with every sign right. Most of that miss is from two shifts in SiO₂ between forms of opposite charge, which it made about 2.5 times too large.", "known_error": "In our tests in r²SCAN, a cell about twice as large moved 35 shifts at 16 charged defects by a mean 0.02 eV (1.5% of their mean size) and at most 0.08, and 12 shifts at 6 neutral ones by a mean 0.04 eV (6%) and at most 0.15, at a deep defect in silicon. A cutoff of 600 eV with harder PAW files for the light elements moved 20 shifts by a mean 0.01 eV (0.7%). Like atoms' core levels in the perfect cells differ by up to 0.04 eV, and mostly by under 0.01, so a shift of under 0.1 eV means little. Searching 61 defects again, with three times the random moves, found a lower state at 7 of their 183 stable charges (4%).", "notes": ["H has no core level.", "With one k-point, atoms that should be alike beside a deep defect in silicon can differ in their places and shifts, and the most shifted of them is the one given. This host has shown the same error.", "In our test on one pair of gas molecules, the frozen core of this PAW file for B made the B 1s shift 7% larger than all-electron ΔSCF's in PySCF.", "This PAW file for As freezes the shallow 3d shell that holds the hole, which can put its shifts off, above all beside O or F. "], "lines": [{"line": "B 1s", "atom": "B3", "which": "the B whose bonds the defect changes most, or one of several such, which is on or near a site of its own, 1.2 Å from the nearest part of the defect", "neighbours_in_r²SCAN": "1 H at 1.18 Å and 3 As at 2.03 to 2.04 Å", "against": "the line of B in the perfect crystal", "shift_eV": {"r²SCAN": -0.94, "HSE06": -0.98, "PBEsol": -0.91}, "agreement_between_methods": "The three methods agree on the sign. They span 0.07 eV, or 7% of their mean size.", "parts_in_r²SCAN_eV": {"initial_state": -1.1, "screening": 0.16}, "alignment_and_images_included_in_r²SCAN_eV": 0.01, "reference_sites_in_r²SCAN": [{"neighbours": "4 As at 2.07 Å"}]}, {"line": "As 3d", "atom": "As4", "which": "an As that is bonded to H, and is on or near a site of its own, 1.5 Å from the nearest part of the defect", "neighbours_in_r²SCAN": "1 H at 1.50 Å and 3 B at 2.04 Å", "against": "the line of As in the perfect crystal", "shift_eV": {"r²SCAN": 0.03, "HSE06": 0.04, "PBEsol": 0.0}, "agreement_between_methods": "The three methods agree that it's within 0.1 eV of zero. They span 0.04 eV.", "parts_in_r²SCAN_eV": {"initial_state": 0.03, "screening": 0.0}, "alignment_and_images_included_in_r²SCAN_eV": 0.01, "reference_sites_in_r²SCAN": [{"neighbours": "4 B at 2.07 Å"}]}, {"line": "As 3d", "atom": "As8", "which": "of the As at and around the defect, the one with the largest initial-state shift, which is on or near a site of its own, 2.4 Å from the nearest part of the defect", "neighbours_in_r²SCAN": "4 B at 2.03 to 2.07 Å", "against": "the line of As in the perfect crystal", "shift_eV": {"r²SCAN": -0.17, "HSE06": -0.18, "PBEsol": -0.16}, "agreement_between_methods": "The three methods agree on the sign. They span 0.02 eV, or 12% of their mean size.", "parts_in_r²SCAN_eV": {"initial_state": -0.15, "screening": -0.02}, "alignment_and_images_included_in_r²SCAN_eV": 0.01, "reference_sites_in_r²SCAN": [{"neighbours": "4 B at 2.07 Å"}]}], "structure_in_r²SCAN": {"shape": "One H lies between the sites, with 1 As at 1.50 Å and 1 B at 1.63 Å. One H lies between the sites, with 1 B at 1.18 Å. Those two atoms are 2.81 Å apart. Of the host's other atoms, these have drawn apart: B–As from 2.07 to 3.14 Å.", "largest_force_eV_per_Å": 0.02, "triplet_above_the_closed_shell_at_this_structure_and_k_point_eV": 1.83, "nearest_and_most_shifted_atoms": {"columns": "atom, x, y and z (Å from the defect's middle), and initial-state shift (eV; As 3d and B 1s) from its own site in the perfect crystal, or for one of the defect's own atoms from its reference", "rows": ["H1 -0.823 0.807 -0.807 –", "H2 0.823 -0.807 0.807 –", "B3 0.140 -0.126 0.127 -1.10", "As4 -1.676 1.683 -1.683 +0.03", "B5 2.143 -2.134 -0.340 -0.08", "B6 2.143 0.340 2.134 -0.08", "B7 -0.333 -2.135 2.135 -0.07", "As8 0.955 -0.944 -1.547 -0.15", "As9 0.955 1.547 0.945 -0.15", "As10 -1.535 -0.944 0.945 -0.14", "As11 3.300 -0.881 0.882 -0.05", "As12 0.890 -3.291 0.881 -0.05", "As13 0.890 -0.881 3.291 -0.05", "B14 -2.760 0.334 -2.768 +0.04", "B15 -2.760 2.769 -0.333 +0.04", "B16 -0.324 2.767 -2.767 +0.04", "As17 3.318 -3.311 -1.519 -0.11", "As18 3.317 1.520 3.312 -0.11", "As19 -1.513 -3.310 3.311 -0.11"]}, "primitive_cell_Å": ["2.3922 -2.3922 0.0000", "-2.3922 0.0000 -2.3922", "2.3922 2.3922 0.0000"], "supercell_matrix": [[-3, 0, 3], [-3, 0, -3], [-3, -6, -3]], "nearest_image_Å": 14.4}, "run_times": ["r²SCAN relaxation in VASP, with core levels and a triplet's single point (218 atoms): 526 s on 16 vCPUs (Intel Xeon).", "r²SCAN relaxation of the perfect cell in VASP, with core levels (216 atoms): 388 s on 16 vCPUs (AMD EPYC).", "r²SCAN single point in VASP, and its Bader charges in critic2 (216 atoms): 219 s on 16 vCPUs (Intel Xeon).", "r²SCAN single points without a core hole and with each, in VASP, from a semilocal warm-up, 3 runs (216 to 218 atoms): 342 to 744 s each on 16 vCPUs (AMD EPYC, Intel Xeon).", "HSE06 single point without a core hole, in VASP, from a semilocal warm-up, 2 runs (216 to 218 atoms): 762 to 1,006 s each on 16 vCPUs (AMD EPYC, Intel Xeon).", "HSE06 single point with a core hole, in VASP, from a semilocal warm-up, 5 runs (216 to 218 atoms): 546 to 886 s each on 16 vCPUs (AMD EPYC, Intel Xeon).", "PBEsol single points without a core hole and with each, in VASP, from a semilocal warm-up, 3 runs (216 to 218 atoms): 157 to 399 s each on 16 vCPUs (AMD EPYC, Intel Xeon).", "PBEsol single point without a core hole, in VASP, from a semilocal warm-up (216 atoms): 89 s on 16 vCPUs (AMD EPYC)."]}